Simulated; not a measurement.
{"guest": "B", "face": "ε-TaN(10-11)", "about": "B on the face and between the atoms under it. That bears on whether it gathers at the face of a growing film of TaN, or is buried in it. The face was cut from the crystal with a = 5.21, c = 2.91 Å, with N outermost.", "coverage": "1 B atom in the cell, or 1.2 on each nm²", "method": "Plane-wave PAW DFT in VASP 6.6.1, with its usual datasets at 450 eV. rev-vdW-DF2 made the structures, from the proposals of the learned potential PET-MAD. RPBE, BEEF-vdW and r²SCAN+rVV10 are single points on those, with all lengths scaled to each one's own lattice. The face is an ideal one, in a small cell with no other defect, and energies are electronic unless they say otherwise. The slab is Ta45N45, 11.6 Å thick with its lowest 33 atoms held, in a cell of 0.84 nm² by 25.2 Å. Its k-mesh is 2×2 shifted for structures and 4×4 shifted for energies, which are extrapolated from a Gaussian smearing of 0.2 eV, and have a dipole correction. The slab's runs have no spin, and each state was tested for a magnet from one start in rev-vdW-DF2. Against rev-vdW-DF2's, lengths are +0.8% in RPBE, +0.4% in BEEF-vdW, -0.2% in r²SCAN+rVV10. A depth is measured from the surface that a ball of radius 4 Å traces as it rolls over the film's nuclei. An atom is on the face where that is negative, shallow down to 2.15 Å, and deep from there to 4.3 Å.", "search": "PET-MAD relaxed 224 starts of the atom, on the face and under it, and found 34 minima that leave the other atoms on their sites. DFT relaxed the lowest few of each zone. A zone's state is the lowest that ended there. Any structure in which whole planes of the film had slid was set aside, even if lower, since these values are for the unfaulted film. PET-MAD then tried 96 bands between near minima, and 48 pushes of the atom. A top is the highest saddle that DFT converged on the lowest route that was found between two states, and was followed down on both sides. A route may begin at any site on the face whose depth is less than −0.8 Å, since moves along the face are taken to be easier. A lower state or route may exist, and a hop this near the face needn't have the bulk's barrier. Last, as a test, each buried state with a film atom over 0.6 Å off its clean site was shaken at random, by about 0.08 Å an atom, and relaxed again. One such shake can miss an unstable state.", "known_errors": ["Our check against measurements, mostly quoted ones, had only lone atoms in pure metals, with no halogen and only two on a lattice site. It added the interstitials' zero-point energies. For the deepest H's energy against the enthalpy of solution in the bulk, in 14 cases (H), rev-vdW-DF2 was off by a mean 0.11 eV (24% of their mean size), and by 21% in the changes between them, which met our mark. The first figure is 42% in RPBE, 52% in BEEF-vdW and 23% in r²SCAN+rVV10. For the face's state against the deepest, beside the enthalpy of segregation, in 15 cases (C, S, Si and H), rev-vdW-DF2 was off by a mean 0.29 eV (23% of their mean size), and by 56% in the changes between them, which missed our mark. The first figure is 25% in RPBE, 25% in BEEF-vdW and 30% in r²SCAN+rVV10. Those on a lattice site were off by 0.70 eV (50%) and 0.75 eV (79%), against measurements that we had marked beforehand as weak.", "For the barriers against measured ones, most of which are of diffusion in the bulk and were set beside the inner hop's, in 15 cases (C, H, N and O), rev-vdW-DF2 was off by a mean 0.24 eV (18% of their mean size), and by 34% in the changes between them, which missed our mark. The first figure is 17% in RPBE, 19% in BEEF-vdW and 19% in r²SCAN+rVV10.", "In random samples, the differences between a case's states and tops moved by a mean 0.01 eV (1% of their mean size) and at most 0.10 eV, in 174 cases, with two more k-points each way in rev-vdW-DF2. Lone atoms' formation energies then moved by a mean 0.01 eV (1% of their mean size) and at most 0.14 eV, in 171 cases. The Bader charges' grid wasn't tested.", "Our DFT code, a second code with its own datasets, differed on the energies between states and tops by a mean 0.02 eV (1% of their mean size) and at most 0.14 eV, in 122 cases, and in r²SCAN+rVV10 by a mean 0.02 eV (1% of their mean size) and at most 0.15 eV, in 122 cases. It didn't repeat the formation energies.", "On lattice sites, a larger slab moved those differences in rev-vdW-DF2 by a mean 0.11 eV (13% of their mean size) and at most 0.53 eV, in 18 cases, and the formation energies by a mean 0.09 eV (5% of their mean size) and at most 0.59 eV, in 20 cases.", "Between the atoms, a larger slab moved those differences in rev-vdW-DF2 by a mean 0.08 eV (4% of their mean size) and at most 0.37 eV, in 9 cases, and the formation energies by a mean 0.05 eV (4% of their mean size) and at most 0.20 eV, in 9 cases.", "With three times the starts, on the same potential, 1 of 119 states and 1 of 15 tops were new or over 0.05 eV lower."], "states": {"on the face": {"formation_energy_eV": {"from": "BH3 less 3/2 H2, in the gas", "rev-vdW-DF2": -0.51, "RPBE": -0.11, "BEEF-vdW": -0.17, "r²SCAN+rVV10": -0.36, "range": "0.40 eV, 139% of their mean size", "signs": "agree"}, "in_rev-vdW-DF2": {"depth_Å": -0.74, "height_over_the_clean_face's_outermost_atoms_Å": 0.13, "nearest_neighbours_Å": {"N": [1.46, 1.51], "Ta": [2.3, 2.47, 2.48]}, "bader_charge_e": 1.05, "largest_move_of_a_film_atom_Å": 0.28, "strain_energy_of_the_film_without_its_guests_on_the_structures_mesh_eV": 1.18, "wavenumbers_cm-1": "477 618 856", "it_and_its_neighbours_Å": "B 0.00 0.00 0.13; N -0.06 -1.45 0.10; N -0.92 0.84 -0.71; Ta 1.79 -0.99 -0.91; Ta 0.86 2.23 -0.50; Ta -1.69 -1.13 -1.29"}}, "shallow": {"formation_energy_eV": {"from": "BH3 less 3/2 H2, in the gas", "rev-vdW-DF2": 1.35, "RPBE": 1.6, "BEEF-vdW": 1.52, "r²SCAN+rVV10": 1.56, "range": "0.25 eV, 17% of their mean size", "signs": "agree"}, "energy_over_that_on_the_face_eV": {"rev-vdW-DF2": 1.86, "RPBE": 1.71, "BEEF-vdW": 1.69, "r²SCAN+rVV10": 1.92, "range": "0.23 eV, 13% of their mean size", "signs": "agree"}, "in_rev-vdW-DF2": {"depth_Å": 1.11, "height_over_the_clean_face's_outermost_atoms_Å": -1.77, "nearest_neighbours_Å": {"N": [1.45], "Ta": [2.18, 2.3, 2.52]}, "bader_charge_e": 0.12, "largest_move_of_a_film_atom_Å": 1.19, "strain_energy_of_the_film_without_its_guests_on_the_structures_mesh_eV": 3.34, "wavenumbers_cm-1": "339 595 893", "it_and_its_neighbours_Å": "B 0.00 0.00 -1.77; N 0.24 1.43 -1.89; Ta 0.32 -1.05 0.11; Ta -0.63 -1.60 -3.28; Ta -1.66 1.51 -2.92"}}, "deep": {"formation_energy_eV": {"from": "BH3 less 3/2 H2, in the gas", "rev-vdW-DF2": 3.02, "RPBE": 3.23, "BEEF-vdW": 3.19, "r²SCAN+rVV10": 3.25, "range": "0.23 eV, 7% of their mean size", "signs": "agree"}, "energy_over_that_on_the_face_eV": {"rev-vdW-DF2": 3.53, "RPBE": 3.34, "BEEF-vdW": 3.35, "r²SCAN+rVV10": 3.62, "range": "0.28 eV, 8% of their mean size", "signs": "agree"}, "in_rev-vdW-DF2": {"depth_Å": 2.98, "height_over_the_clean_face's_outermost_atoms_Å": -3.87, "nearest_neighbours_Å": {"N": [1.53, 1.54], "Ta": [2.13, 2.13, 2.18, 2.28]}, "bader_charge_e": 0.46, "largest_move_of_a_film_atom_Å": 0.32, "strain_energy_of_the_film_without_its_guests_on_the_structures_mesh_eV": 1.84, "wavenumbers_cm-1": "427 850 865", "it_and_its_neighbours_Å": "B 0.00 0.00 -3.87; N -1.06 -0.72 -4.70; N -0.24 0.47 -2.42; Ta 0.63 -0.08 -5.90; Ta 1.58 1.30 -3.27; Ta -0.51 -1.76 -2.69; Ta -2.02 1.04 -3.65"}}}, "barriers": {"rates": "By transition-state theory for one atom, at kT/h over the highest in free energy of the top and the two states, with no tunnelling or count of equivalent paths. Only that atom vibrates, harmonically and as in rev-vdW-DF2, with modes under 50 cm⁻¹ raised to that. At a top it has the two modes across its own motion.", "°C": [200, 300, 400], "from the face to the shallow state": {"route": "PET-MAD's route has 7 saddles, of which DFT tried the highest 1. DFT tried the tops of 3 routes.", "inward": {"no_single_barrier_or_rate": "In rev-vdW-DF2 on the structures' mesh, the route passes a minimum 0.32 eV under this state, at a depth of 1.2 Å, from which it has to climb 2.86 eV. That minimum would hold the atom, and the top's height wouldn't give the time that this way takes.", "top_over_this_state_eV": {"rev-vdW-DF2": 2.57, "RPBE": 2.36, "BEEF-vdW": 2.35, "r²SCAN+rVV10": 2.72, "range": "0.37 eV, 15% of their mean size"}}, "outward": {"no_single_barrier_or_rate": "On PET-MAD the route passes a minimum 2.7 eV under this state, at a depth of 1.2 Å, from which it has to climb 2.3 eV. If it is that deep, it would hold the atom, and the top's height wouldn't give the time that this way takes.", "top_over_this_state_eV": {"rev-vdW-DF2": 0.71, "RPBE": 0.65, "BEEF-vdW": 0.66, "r²SCAN+rVV10": 0.8, "range": "0.15 eV, 21% of their mean size"}}, "top_in_rev-vdW-DF2": {"depth_Å": 1.25, "height_over_the_clean_face's_outermost_atoms_Å": -2.0, "nearest_neighbours_Å": {"N": [1.45], "Ta": [2.11, 2.23, 2.32, 2.37]}, "bader_charge_e": -0.11, "largest_move_of_a_film_atom_Å": 0.86, "strain_energy_of_the_film_without_its_guests_on_the_structures_mesh_eV": 3.16, "wavenumbers_cm-1": "417 813", "it_and_its_neighbours_Å": "B 0.00 0.00 -2.00; N 0.47 1.12 -1.21; Ta 0.28 -0.99 -0.16; Ta -0.63 -1.71 -3.28; Ta 1.23 0.96 -3.72; Ta -1.68 1.39 -2.94"}, "minima_on_its_two_sides_in_rev-vdW-DF2": {"outer": {"is": "with one of the film's atoms moved by over 1.5 Å", "depth_Å": 1.21, "eV_against_the_top_on_the_structures_mesh": -2.86}, "inner": {"is": "shallow", "depth_Å": 1.11, "eV_against_the_top_on_the_structures_mesh": -0.7}}}, "from the shallow state to the deep state": {"route": "PET-MAD's route has 2 saddles, of which DFT tried the highest 1. DFT tried the tops of 3 routes.", "inward": {"no_single_barrier_or_rate": "In rev-vdW-DF2 on the structures' mesh, the route passes a minimum 2.16 eV under this state, at a depth of 1.2 Å, from which it has to climb 5.18 eV. That minimum would hold the atom, and the top's height wouldn't give the time that this way takes.", "top_over_this_state_eV": {"rev-vdW-DF2": 3.03, "RPBE": 2.78, "BEEF-vdW": 2.86, "r²SCAN+rVV10": 3.17, "range": "0.39 eV, 13% of their mean size"}}, "outward": {"no_single_barrier_or_rate": "In rev-vdW-DF2 on the structures' mesh, the route passes a minimum 3.86 eV under this state, at a depth of 1.2 Å, from which it has to climb 2.86 eV. That minimum would hold the atom, and the top's height wouldn't give the time that this way takes.", "top_over_this_state_eV": {"rev-vdW-DF2": 1.36, "RPBE": 1.15, "BEEF-vdW": 1.2, "r²SCAN+rVV10": 1.48, "range": "0.33 eV, 25% of their mean size"}}, "top_in_rev-vdW-DF2": {"depth_Å": 2.75, "height_over_the_clean_face's_outermost_atoms_Å": -3.51, "nearest_neighbours_Å": {"N": [1.56], "Ta": [2.04, 2.05, 2.27, 2.27]}, "bader_charge_e": -0.21, "largest_move_of_a_film_atom_Å": 1.11, "strain_energy_of_the_film_without_its_guests_on_the_structures_mesh_eV": 3.02, "wavenumbers_cm-1": "728 904", "it_and_its_neighbours_Å": "B 0.00 0.00 -3.51; N -0.80 0.74 -2.39; Ta 0.92 1.80 -3.22; Ta -1.33 -1.37 -2.77; Ta 1.65 -1.55 -3.69; Ta -0.21 0.26 -5.76"}, "minima_on_its_two_sides_in_rev-vdW-DF2": {"outer": {"is": "with one of the film's atoms moved by over 1.5 Å", "depth_Å": 1.22, "eV_against_the_top_on_the_structures_mesh": -5.18}, "inner": {"is": "deep", "depth_Å": 2.98, "eV_against_the_top_on_the_structures_mesh": -1.32}}}}, "doubts": ["Some of these results are doubtful; see the notes after them."], "notes_on_the_results": {"doubts": ["The shallow state isn't the lowest that was found. A structure with one of the film's atoms moved by over 1.5 Å lies 2.16 eV lower, in rev-vdW-DF2 on the structures' mesh, and such structures weren't sought for themselves.", "The top before the shallow state may be too high, as another route couldn't be settled in DFT. Its proposed saddle didn't converge.", "The top before the deep state is mainly a motion of other atoms than the one that goes in, so its prefactors are rough."]}, "run_times": ["rev-vdW-DF2 single points on a crystal at several volumes in VASP (6 atoms): 472 s on 16 vCPUs (AMD EPYC).", "RPBE single points on a crystal at several volumes in VASP (6 atoms): 100 s on 16 vCPUs (AMD EPYC).", "BEEF-vdW single points on a crystal at several volumes in VASP (6 atoms): 478 s on 16 vCPUs (AMD EPYC).", "r²SCAN+rVV10 single points on a crystal at several volumes in VASP (6 atoms): 345 s on 16 vCPUs (Intel Xeon).", "a search with the learned potential PET-MAD, 6 runs (90 to 91 atoms): 33 to 7,747 s each on 16 vCPUs (AMD EPYC, Intel Xeon).", "rev-vdW-DF2 relaxation of a slab in VASP, with the learned potential PET-MAD choosing the steps, 14 runs (90 to 91 atoms): 442 to 1,811 s each on 16 vCPUs (AMD EPYC, Intel Xeon).", "rev-vdW-DF2 single point on a slab in VASP, with Bader's charges by critic2, 6 runs (90 to 91 atoms): 1,184 to 1,606 s each on 16 vCPUs (AMD EPYC, Intel Xeon).", "RPBE, BEEF-vdW and r²SCAN+rVV10 single points on a slab in VASP, 6 runs (90 to 91 atoms): 4,599 to 7,488 s each on 16 vCPUs (AMD EPYC, Intel Xeon).", "rev-vdW-DF2 test for spin in VASP (90 atoms): 1,275 s on 16 vCPUs (Intel Xeon).", "rev-vdW-DF2 test for spin, force constants of a guest, and single point without it in VASP, 5 runs (91 atoms): 2,178 to 6,929 s each on 16 vCPUs (AMD EPYC, Intel Xeon).", "rev-vdW-DF2 search for a saddle in VASP, with the learned potential PET-MAD choosing the steps, 6 runs (91 atoms): 1,310 to 1,907 s each on 16 vCPUs (AMD EPYC, Intel Xeon).", "rev-vdW-DF2 relaxations from a saddle's two sides in VASP, with the learned potential PET-MAD choosing the steps, 2 runs (91 atoms): 2,098 to 5,799 s each on 16 vCPUs (AMD EPYC).", "rev-vdW-DF2 relaxation of a molecule, and its single points in four functionals, in VASP, 2 runs (2 to 4 atoms): 132 to 462 s each on 16 vCPUs (AMD EPYC)."]}